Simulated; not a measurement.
{"formula": "Gd3CCl3", "space_group": "I4_132", "property": "Mössbauer parameters", "of": {"nucleus": "155Gd"}, "method": {"name": "r²SCAN", "program": "dft", "known_error": "In our tests its isomer shifts missed 17 measured ones by 0.02 mm/s on average, of a range of 0.7."}, "notes": ["The parameters are for atoms at rest. Velocities are for the γ ray of 86.5 keV. The coupling is eQVzz, for the ground level's tabulated quadrupole moment Q of +1270 mb (Stone, IAEA, INDC(NDS)-0833, 2021).", "The isomer shift is against a source in SmPd₃, from the density at the nucleus by a straight line that is fitted to the measured shifts of 17 sites. Thirteen of those sites are in closely related silicides, and none is in an oxide. In our tests on three metals, Vzz was 0.4 to 1.6 times the measured one.", "Spin–orbit coupling is left out, which can move the gradients at and beside Gd. In our tests it moved some heavy elements' by next to nothing, and Bi's in Bi₂Se₃ by over half.", "The gradients are those of the magnetic state, whose order, uneven filling of the orbitals or slight distortion can give a site a gradient or an asymmetry that the structure's symmetry forbids.", "Where the asymmetry is near 1, the signs and Vzz's axis say little.", "A range runs over a site's atoms, which the magnetic state makes differ.", "The remaining notes are on the crystal's structure and ground state.", "Without a U, r²SCAN can turn an insulating oxide or halide with moments into a metal.", "r²SCAN can choose the wrong magnetic order in a metal."], "caution": "The crystal's structure or ground state is in some doubt; see the notes after the results.", "values": {"sites": {"Gd": {"isomer_shift_mm_per_s": 0.54, "quadrupole_coupling_mm_per_s": {"from": 5.19, "to": 5.38}, "Vzz_1e21_V_per_m2": {"from": 11.8, "to": 12.2}, "asymmetry": {"from": 0.75, "to": 0.83}, "Vzz_axis": "along ⟨100⟩ (towards a neighbouring Cl)"}}}, "structure": {"cell": {"a": 10.79}, "sites": [["Gd", "24g", 0.125, 0.1073, 0.3573], ["C", "8a", 0.125, 0.125, 0.125], ["Cl", "24h", 0.125, 0.3823, 0.8677]], "relaxed_in": "r²SCAN", "starting_structure": "a measured one from the Crystallography Open Database"}, "ground_state": {"method": "r²SCAN", "program": "dft", "energy_above_hull_meV_per_atom": 0, "magnetic_order": "ferrimagnetic"}, "notes_on_the_results": {"notes": ["No hyperfine field is given, since in our tests at Eu and Gd its contact part was 3 to 8 times the whole measured field.", "The remaining notes are on the crystal's structure and ground state.", "Learned potentials relaxed some other structures of this formula and put them higher, and DFT didn't calculate them, so one may still be lower.", "Its opposed Gd moments are equal, as in an antiferromagnet, and it counts as ferrimagnetic only because the cell that was calculated lacks the symmetry that relates their sites in the structure that is given.", "In its magnetic order, a distortion shifts atoms by up to 0.03 Å, which is averaged out in the structure that is given."]}, "run_times": {"this_property": ["r²SCAN single point with electric field gradients, 2 runs (28 atoms, spin-polarised): 3.1 min (5×5×5 k-mesh) and 7.3 min (6×6×6 k-mesh) on 16 vCPUs (AMD EPYC)."]}}